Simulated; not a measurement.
{"formula": "Zr4RhIr", "space_group": "I422", "property": "Bader charges", "method": {"name": "r²SCAN, with Bader's analysis of the density", "program": "our DFT code", "known_error": "In our tests on over 100 crystals, our DFT code's and VASP's mean charges of an element differed by 0.01 e in the median, and by about 0.3 e at most, in perchlorates, where our DFT code's match a calculation with all the electrons."}, "notes": ["A Bader charge is not an oxidation state: in a salt it's usually smaller, and in an alloy it also counts how the atoms share the space.", "Our own script averages the atoms' charges, and gives any maximum of the density on a bond between two like atoms of a non-metal or metalloid to those atoms.", "Electrons between the atoms, as in an electride, count as an atom's unless the density has a maximum there.", "The values leave out spin–orbit coupling."], "structure": {"cell": {"a": 6.491, "c": 5.742}, "sites": [["Zr", "8j", 0.1714, 0.6714, 0.25], ["Rh", "2a", 0, 0, 0], ["Ir", "2b", 0, 0, 0.5]], "relaxed_in": "r²SCAN", "starting_structure": "a calculated one from the Alexandria database"}, "values": {"mean_charges_e": {"Zr": 1.09, "Rh": -1.96, "Ir": -2.42}, "mean_basin_volumes_Å3": {"Zr": 17.7, "Rh": 23.7, "Ir": 26.6}}, "ground_state": {"method": "r²SCAN", "program": "our DFT code", "energy_above_hull_meV_per_atom": 18, "magnetic_order": "none"}, "run_times": {"this_property": ["Our DFT code, r²SCAN single point with Bader charges (6 atoms, 9×9×9 k-mesh): 22 s on 4 vCPUs (AMD EPYC)."]}}